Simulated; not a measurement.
{"formula": "Na2ZrSi2O7", "space_group": "P-1", "property": "Seebeck coefficient against doping and temperature", "of": {"carriers": "holes"}, "method": {"name": "Boltzmann equation at a constant relaxation time, on r²SCAN's bands with spin–orbit coupling", "program": "The DFT code and BoltzTraP2 26.3.1", "known_error": "In our only tests with gaps over 1 eV in r²SCAN, on three oxides and TiCoSb, whose gaps reach 2.2 eV, it fell short of all 14 measured coefficients, typically by a third. Our checks add no k-points between the lines that a note describes, so a value can occasionally be off by several times what they show, above all where many bands cross near an edge, as in a supercell."}, "notes": ["Each mass is that of one parabolic band with as many holes and the same conductivity or Seebeck coefficient.", "The values without an axis are for grains of all orientations side by side. In so low a symmetry the axes are the conductivity's principal ones, which are found anew at each doping and temperature.", "While one sign of carrier conducts, the coefficient depends on how the relaxation time changes with energy, and not on its length. The second set of values has scattering in proportion to the density of states, which in doped crystals missed measurements by more, nearly always falling short, and sometimes had the wrong sign.", "Doping only moves the Fermi level in the static crystal's bands, which is crude at 10²¹ per cm³. Phonon drag and polarons are left out, and whether the crystal can be so doped or so heated isn't calculated.", "The remaining notes are on the crystal's structure and ground state.", "The gap in r²SCAN is typically 20 to 30% too narrow, by our tests."], "caution": "Some of these results are doubtful; see the notes after them.", "structure": {"cell": {"a": 5.436, "b": 6.579, "c": 8.836, "alpha": 71.28, "beta": 87.13, "gamma": 85.51}, "sites": [["Na", "2i", 0.2426, 0.382, 0.1009], ["Na", "2i", 0.2624, 0.153, 0.5052], ["Zr", "2i", 0.2824, 0.791, 0.2714], ["Si", "2i", 0.1806, 0.5618, 0.664], ["Si", "2i", 0.2737, 0.8509, 0.8542], ["O", "2i", 0.0327, 0.0083, 0.7943], ["O", "2i", 0.1036, 0.5042, 0.3235], ["O", "2i", 0.215, 0.6156, 0.8339], ["O", "2i", 0.2084, 0.7801, 0.5137], ["O", "2i", 0.3358, 0.7812, 0.0412], ["O", "2i", 0.3817, 0.3719, 0.6607], ["O", "2i", 0.4781, 0.0691, 0.2521]], "relaxed_in": "r²SCAN", "starting_structure": "a measured one from the Crystallography Open Database"}, "values": {"net_doping_per_cm3": [1e+18, 1e+19, 1e+20, 1e+21], "seebeck_coefficient_microvolt_per_K": {"300 K": [676, 478, 282, 104], "600 K": [752, 554, 356, 165], "900 K": [798, 600, 402, 208]}, "seebeck_coefficient_with_scattering_by_density_of_states_microvolt_per_K": {"300 K": [631, 433, 239, 69], "600 K": [705, 507, 309, 116], "900 K": [749, 551, 352, 156]}, "seebeck_coefficient_by_axis_microvolt_per_K": {"best conducting": {"300 K": [671, 473, 277, 97], "600 K": [741, 542, 345, 152], "900 K": [787, 589, 391, 203]}, "second": {"300 K": [691, 492, 296, 116], "600 K": [767, 568, 371, 176], "900 K": [805, 607, 408, 206]}, "third": {"300 K": [650, 452, 255, 79], "600 K": [748, 550, 354, 178], "900 K": [826, 628, 431, 246]}}, "conductivity_over_relaxation_time_1e18_per_ohm_m_s": {"300 K": [0.0076, 0.076, 0.76, 6.9], "600 K": [0.006, 0.06, 0.6, 5.3], "900 K": [0.0045, 0.045, 0.45, 4.0]}, "conductivity_over_relaxation_time_by_axis_1e18_per_ohm_m_s": {"best conducting": {"300 K": [0.012, 0.12, 1.2, 11], "600 K": [0.0092, 0.092, 0.91, 7.9], "900 K": [0.0065, 0.065, 0.64, 5.7]}, "second": {"300 K": [0.0083, 0.083, 0.84, 8.4], "600 K": [0.0074, 0.074, 0.74, 6.9], "900 K": [0.0058, 0.058, 0.58, 5.3]}, "third": {"300 K": [0.0022, 0.022, 0.21, 1.5], "600 K": [0.0015, 0.015, 0.14, 1.2], "900 K": [0.0012, 0.012, 0.12, 1.1]}}, "fermi_level_below_the_valence_band_top_eV": {"300 K": [-0.14, -0.08, -0.02, 0.07], "600 K": [-0.34, -0.22, -0.1, 0.04], "900 K": [-0.57, -0.39, -0.21, -0.02]}, "conductivity_mass_in_electron_masses": {"300 K": [3.7, 3.7, 3.7, 4.1], "600 K": [4.7, 4.7, 4.7, 5.3], "900 K": [6.3, 6.3, 6.3, 7.0]}, "seebeck_mass_in_electron_masses": {"300 K": [4.1, 4.1, 4.1, 3.7], "600 K": [3.7, 3.7, 3.7, 3.5], "900 K": [3.5, 3.5, 3.5, 3.4]}, "highest_power_factor_over_relaxation_time_1e10_W_per_m_K2_s": {"300 K": 8.6, "600 K": 15, "900 K": 18}, "doping_at_that_power_factor_per_cm3": {"300 K": 5e+20, "600 K": 8e+20, "900 K": 1e+21}, "seebeck_coefficient_at_that_power_factor_microvolt_per_K": {"300 K": 159, "600 K": 180, "900 K": 208}, "gap_of_these_bands_eV": 5.42}, "ground_state": {"method": "r²SCAN", "program": "dft", "energy_above_hull_meV_per_atom": 0, "magnetic_order": "none"}, "notes_on_the_results": {"notes": ["The bands have a gap of 5.42 eV, against a gap of 5.42 eV without spin–orbit coupling.", "Within 0.3 eV of their top, the valence bands have maxima at Γ (one valley) and at the zone-boundary point k = (0, 0.5, 0.5) (one valley, 0.13 eV lower). Here k is in the reciprocal axes of the conventional cell. Valleys with a barrier of under 15 meV between them count as one. Where two bands cross, the interpolation can make the crossing look like a valley.", "The sums count the calculated bands' states within 1.2 eV of the band edges, with BoltzTraP2's limit on the Fermi function's argument (fd._FD_XMAX) set to 60. For the second set, our script finds the mean squared velocity at each energy in bins of 0.005 meV, on up to eight randomly shifted k-meshes.", "BoltzTraP2 interpolated the bands from 642 k-points that symmetry leaves distinct, and misses further points near the edges by about 1 meV. The crystal's lattice planes lie up to 8.4 Å apart, so each k-point near a band edge was put on a line of 16 across the zone, at right angles to those planes. As a check, the sums were repeated with lines of half as many, and with a Fourier series that is smoother from one line to the next, each time with other random shifts. That changes the given tables of Seebeck coefficients and conductivities by 3% or less, with a coefficient's size taken as at least 86 μV/K and at most 500.", "The highest power factor is sought among the dopings of 10¹⁷ to 10²¹ per cm³ that give the coefficient the carriers' own sign, and leave the Fermi level within 0.5 eV of the gap. At 900 K it is still rising at one of those limits."]}, "run_times": {"this_property": ["r²SCAN+SOC single point with band energies, 3 runs (24 atoms, 45 k-points): from 16 s (bands at 7 k-points) to 71 s (bands at 119 k-points) on 16 vCPUs, summing to 2.2 min.", "r²SCAN+SOC single point with band energies, 3 runs (24 atoms, 45 k-points, bands at 160 k-points): 2.5 to 3.2 min each on 16 vCPUs (Intel Xeon), summing to 8.8 min.", "BoltzTraP2, band interpolation and Boltzmann transport, 3 runs (24 atoms, 20 bands): from 28 s to 42 s (both of those: 642 irreducible k-points) on 4 vCPUs (AMD EPYC), summing to 1.8 min.", "BoltzTraP2, band interpolation and search for valleys (24 atoms, 20 bands, 168 irreducible k-points): 4 s on 4 vCPUs (AMD EPYC).", "Together these used 3.1 vCPU-hours."]}}